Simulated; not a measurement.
{"formula": "BaMgPd2Zn2", "space_group": "P-3m1", "property": "plasma frequency and Fermi velocity", "method": {"name": "r²SCAN", "program": "The DFT code and BoltzTraP2 26.3.1", "known_error": "In our tests on 28 metals, its plasma frequencies missed the measured ones by 13% in the median and were mostly too high, most of all in the magnets Fe and FeSn, at 1.7 and 2.6 times the measured."}, "notes": ["BoltzTraP2 interpolated the bands from 1325 irreducible k-points. The sums over the Fermi surface are at 300 K, without spin–orbit coupling. The plasma frequency is Drude's, unscreened. All electrons are taken to have one mean free path λ, which isn't calculated. Correlations that make electrons heavier are left out."], "structure": {"cell": {"a": 4.434, "c": 7.572}, "sites": [["Ba", "1a", 0, 0, 0], ["Mg", "1b", 0, 0, 0.5], ["Pd", "2d", "1/3", "2/3", 0.327], ["Zn", "2d", "1/3", "2/3", 0.6731]], "relaxed_in": "r²SCAN", "starting_structure": "a calculated one from the Alexandria database"}, "values": {"plasma_frequency_eV": 4.92, "rms_fermi_velocity_1e5_m_per_s": 6.79, "resistivity_times_mean_free_path_1e-16_ohm_m2": 14.5, "lowest_plasma_frequency_eV": 3.34, "highest_plasma_frequency_eV": 5.54, "resistivity_times_mean_free_path_along_best_axis_1e-16_ohm_m2": 11.9, "resistivity_times_mean_free_path_along_worst_axis_1e-16_ohm_m2": 25.9}, "ground_state": {"method": "r²SCAN", "program": "dft", "energy_above_hull_meV_per_atom": 20, "magnetic_order": "none"}, "notes_on_the_results": {"notes": ["The plasma frequency is 5.54 eV in the ab plane and 3.34 along c, with a root mean square of 4.92. On their own k-mesh, these sums have 0.43 states per eV and atom at the Fermi level.", "The resistivity times λ is 11.9 × 10⁻¹⁶ Ω m² in the ab plane and 25.9 along c, with a harmonic mean of 14.5."]}, "run_times": {"this_property": ["r²SCAN single point with band energies, 2 runs (6 atoms, 450 k-points): 17 s (bands at 76 k-points) and 25 s (bands at 202 k-points) on 4 vCPUs (AMD EPYC).", "r²SCAN single point with band energies, 5 runs (6 atoms, 450 k-points): from 9 s (bands at 493 k-points) to 17 s (bands at 1,325 k-points) on 16 vCPUs (AMD EPYC), summing to 63 s.", "BoltzTraP2, band interpolation and Boltzmann transport, 4 runs (6 atoms, 4 bands): from 6 s (202 irreducible k-points) to 14 s (1,325 irreducible k-points) on 4 vCPUs (AMD EPYC), summing to 35 s.", "Together these used 22 vCPU-minutes."]}}